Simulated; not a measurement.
{"formula": "LaAg3(CN)6·3H2O", "space_group": "P6_3/mcm", "property": "band gap under pressure", "method": {"name": "r²SCAN+rVV10, from cells of slightly less and more volume with the shape and atoms relaxed, at 0 K", "program": "dft", "known_error": "In our tests of r²SCAN on nine mostly stiff crystals without moments, the gap's dE/d ln V was on average 1.0 eV from the measured one and its dE/dP 7 meV per GPa, though a soft crystal's error per GPa can be many times that."}, "notes": ["The remaining notes are on the crystal's structure and ground state.", "r²SCAN+rVV10 puts Cu's and Ag's filled d levels too high, so such a compound's gap is typically 0.6 to 1.1 eV too narrow, and can close."], "caution": "The crystal's structure or ground state is in some doubt; see the notes after the results.", "values": {"gap_slope_with_pressure_meV_per_GPa": -186, "gap_slope_with_log_volume_eV": 4.28, "least_direct_gap_slope_with_log_volume_eV": 4.28, "hydrostatic_bulk_modulus_GPa": 23.0}, "structure": {"cell": {"a": 6.389, "c": 19.421}, "sites": [["Ag", "6f", 0.5, 0, 0], ["La", "2a", 0, 0, 0.25], ["C", "12k", 0.3563, 0, 0.0939], ["O", "6g", 0.6112, 0, 0.25], ["N", "12k", 0.279, 0, 0.148], ["H", "12k", 0.4797, 0, 0.7098]], "relaxed_in": "r²SCAN+rVV10", "starting_structure": "a measured one from the Crystallography Open Database"}, "ground_state": {"method": "r²SCAN+rVV10", "program": "dft", "energy_above_hull_meV_per_atom": 321, "band_gap_eV": 2.46, "magnetic_order": "none"}, "notes_on_the_results": {"notes": ["With 2% less and more volume (steps of 0.02 in ln V), and the shape and atoms relaxed, the pressure changes by +0.49 and −0.43 GPa, which is a bulk modulus of 23.0 GPa. Each 1% of volume changes a by 0.58% and c by −0.17%.", "The r²SCAN+rVV10 gap changes by −86 meV when squeezed and by +85 meV when stretched, so dE/d ln V is 4.28 eV and dE/dP is −186.4 meV per GPa.", "The gap stays direct, so the least direct gap has nearly the same slope.", "The remaining notes are on the crystal's structure and ground state.", "Its volume ends 7% smaller than in the measured structure from which it began."]}, "run_times": {"this_property": ["r²SCAN+rVV10 relaxation in a fixed cell, 5 runs (50 atoms, 72 k-points): from 15 s (3 steps) to 78 s (5 steps) on 16 vCPUs, summing to 4.2 min.", "r²SCAN+rVV10 single point with band energies, 3 runs (50 atoms, 32 k-points, bands at 20 k-points): 9 s each on 16 vCPUs (AMD EPYC), summing to 27 s.", "Together these used 74 vCPU-minutes."]}}